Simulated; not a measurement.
{"series": "Ions by the loss of X from Cu(NH3)X, in the gas", "what_changes": "the ligand X", "about": "These values are gathered from the members' own records, and the series may have further members that aren't given here. A pair of members is compared in the methods that have both. The methods disagree on it if two put it in opposite orders, each by more than any stated margin, and it's otherwise too close to tell if one is within that margin. Signs are counted likewise. A percentage is null where the mean size is within the margin. Agreement between methods doesn't show that they're right.", "quantities": [{"quantity": "the threshold at 0 K of dissociative attachment, with the electron on what is lost, in eV"}, {"quantity": "the threshold at 0 K of dissociative ionisation, in eV", "methods_and_checks": ["A threshold is the least energy that an electron has to bring for the parts at rest, with no barrier or resonance calculated, and a negative one means that the step gives out energy. Single points in PySCF, in a triple-zeta basis with diffuse functions (quadruple zeta for CCSD(T)), on ωB97X-D3(BJ) structures, with a shared spin–orbit shift and, unless the value is vertical, zero-point energy. A member may never have been made. Each ion has the lowest form that any start reached. Other isomers weren't searched for, and may lie lower. The check that follows covers only the members that are marked as within it. On 16 measured thresholds of dissociative ionisation (of halomethanes, three hydrides and three carbonyls), ωB97M-V is off by a mean of 0.25 eV (2.1%), which passes the limit of 3% that was set beforehand, as do its trends."], "members": [{"member": "e⁻ + CuCp(NH3) → Cu(NH3)⁺ + Cp + 2 e⁻ (X = Cp)", "note": "ωB97M-V is 0.41 eV from CCSD(T) for this value, so the main value is unsure.", "ωB97M-V": 8.95, "PBE0-D3(BJ)": 8.95, "r²SCAN-D4": 9.24, "B2GP-PLYP-D3(BJ)": 9.11, "CCSD(T)": 9.36}, {"member": "e⁻ + CuCl(NH3) → Cu(NH3)⁺ + Cl + 2 e⁻ (X = Cl)", "ωB97M-V": 10.69, "PBE0-D3(BJ)": 10.74, "r²SCAN-D4": 11.09, "B2GP-PLYP-D3(BJ)": 10.74, "CCSD(T)": 10.79}, {"member": "e⁻ + Cu(acac)(NH3) → Cu(NH3)⁺ + acac + 2 e⁻ (X = acac, acetylacetonato)", "ωB97M-V": 9.73, "PBE0-D3(BJ)": 9.77, "r²SCAN-D4": 10.15, "B2GP-PLYP-D3(BJ)": 10.0}, {"member": "e⁻ + Cu(nacnac)(NH3) → Cu(NH3)⁺ + nacnac + 2 e⁻ (X = nacnac, N,N'-dimethyl-2,4-pentanediiminato)", "note": "In the reference determinant of B2GP-PLYP-D3(BJ), nacnac is a mixture of spins (⟨S²⟩ is 0.94, against 0.75 for a pure doublet), which makes B2GP-PLYP-D3(BJ) less sure.", "ωB97M-V": 9.41, "PBE0-D3(BJ)": 9.48, "r²SCAN-D4": 9.84, "B2GP-PLYP-D3(BJ)": 9.81}], "agreement": {"margin": 0.05, "all methods": {"on_each_member's_sign": {"agree": 4, "disagree": 0}, "on_each_pair's_order": {"agree": 6, "disagree": 0}}, "PBE0-D3(BJ) against ωB97M-V": {"on_each_member's_sign": {"agree": 4, "disagree": 0}, "on_each_pair's_order": {"agree": 6, "disagree": 0}, "mean_difference": 0.04, "mean_absolute_difference_as_percent_of_the_mean_size": 0.4, "mean_absolute_difference_in_changes_between_members_as_percent_of_their_mean_size": 4.0}, "r²SCAN-D4 against ωB97M-V": {"on_each_member's_sign": {"agree": 4, "disagree": 0}, "on_each_pair's_order": {"agree": 6, "disagree": 0}, "mean_difference": 0.385, "mean_absolute_difference_as_percent_of_the_mean_size": 4.0, "mean_absolute_difference_in_changes_between_members_as_percent_of_their_mean_size": 7.9}, "B2GP-PLYP-D3(BJ) against ωB97M-V": {"on_each_member's_sign": {"agree": 4, "disagree": 0}, "on_each_pair's_order": {"agree": 6, "disagree": 0}, "mean_difference": 0.22, "mean_absolute_difference_as_percent_of_the_mean_size": 2.3, "mean_absolute_difference_in_changes_between_members_as_percent_of_their_mean_size": 20.9}, "CCSD(T) against ωB97M-V": {"on_each_member's_sign": {"agree": 2, "disagree": 0}, "on_each_pair's_order": {"agree": 1, "disagree": 0}, "mean_difference": 0.255, "mean_absolute_difference_as_percent_of_the_mean_size": 2.6, "mean_absolute_difference_in_changes_between_members_as_percent_of_their_mean_size": 17.8}}}, {"quantity": "the threshold at 0 K of dissociative attachment, with the electron on what remains, in eV"}]}